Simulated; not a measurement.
{"film": "amorphous In–Ga–Zn oxide (In:Ga:Zn = 3:1:2)", "defect": "none", "method": "Plane-wave PAW DFT in VASP 6.6.1, with the potentials In_d, Ga_d_GW, Zn, O and H, at 450 eV, in a periodic amorphous cell of about 72 metal atoms, made self-consistent at the one k-point (¼, ¼, ¼). Each run begins with a rough one in PBEsol, which in a charged cell gives a BRMIX warning, as it starts from neutral atoms. Every run is a single point at a structure that r²SCAN relaxed in our DFT code, in a cell that a learned potential had quenched. The O K edge is the absorption of X-rays by one O's 1s electron, in the dipole approximation, as the mean of three polarisations. The cell is made self-consistent, without spin, with a whole 1s electron or half of one taken from that O and from the cell, in the meta-GGA r²SCAN or LAK. With that density held, the empty levels are found at four special k-points. A line's energy is its level, plus the cost in total energy of the whole hole in the same functional, plus one constant for each method, which puts crystalline ZnO's highest peak at 537.6 eV, the median of seven published spectra, which span 1.1 eV. Lines are Gaussians, 1 eV wide at half height, and there are no vibrations or excitations of a second electron. Everything is for 528 to 548 eV. The edge is where the cross-section first reaches 0.25 Mb, the mean energy is weighted by it, and a peak is a maximum that stands out by 3% of the highest. An initial-state shift is the depth of r²SCAN's 1s level with no hole, less the mean in the perfect cell. The O were drawn at random. In, Ga and Zn count as bonded to O within 2.65, 2.35 and 2.5 Å, and to H within 2.45, 2.2 and 2.25, and H to O within 1.3.", "film's_making": "The film is modelled by 7 cubic, periodic and stoichiometric cells of 168 atoms, with no surface and no hydrogen of their own. A learned potential cooled each from a melt, at 10 K/ps from 1,900 to 700 K, at no pressure. 1 more of this film's cells was dropped for beginning to crystallise. r²SCAN relaxed the cells to zero pressure, though a cube keeps a shear stress of about 1 GPa, and aged them: it put a vacancy (neutral, and +2) or a proton at each O, or a hydride beside each metal atom, relaxed, undid that and relaxed again, and kept any form that was over 0.04 eV lower with no O–O or metal–metal bond. A wider search can still find lower ones. A sputtered or ALD film isn't made so, and its structure may differ.", "known_errors": "At three sites in r²SCAN with a whole hole, a 3×3×3 mesh in place of the four k-points changed the cross-section by 1% on average, and moved the edge and peaks by at most 0.1 eV, though a faint peak can come or go. No larger cell was tried, and no second code has repeated a spectrum.", "lab_check": "Six measured peaks of crystalline β-Ga₂O₃, In₂O₃ and Mg(OH)₂ were compared with our nearest ones. On the scale that we had fixed beforehand, from the highest peaks of ZnO and MgO, r²SCAN's with a whole hole were 1.0 eV off on average, or 30% of the peaks' spacing, which misses our bar of 15%. That matched different peaks of MgO, so after seeing the spectra we set the scale here on ZnO alone. On it the miss is 0.5 eV (15%) with a whole hole in either functional, which is no fresh test. Half a hole does as well on the oxides, but gives no separate first peak in the hydroxide. The heights weren't checked, and we found no measured spectrum of a film like these or of a defect.", "series": "O K edges: perfect cells of amorphous In–Ga–Zn oxide (In:Ga:Zn = 3:1:2)", "cell": {"name": "cell 5", "atoms": "In36 Ga12 Zn24 O96", "side_Å": 13.01, "film's_density_g/cm³": 6.19}, "atoms": [{"O": "atom 122", "neighbours_(and_how_many_O_each_metal_has)": "Ga at 1.84 Å (4 O), Zn at 2.00 Å (4 O), In at 2.25 Å (6 O)", "initial-state_shift_in_r²SCAN_eV": 0.02, "cross-section_in_Mb_at_every_0.5_eV_from_528_eV": {"r²SCAN, whole hole": "0.00 0.00 0.00 0.00 0.00 0.01 0.04 0.13 0.28 0.49 0.78 1.10 1.27 1.08 0.92 0.93 0.84 0.70 0.64 0.63 0.61 0.52 0.43 0.40 0.43 0.46 0.46 0.47 0.43 0.41 0.42 0.41 0.38 0.36 0.33 0.31 0.32 0.34 0.36 0.39 0.40"}, "peaks_in_eV_(and_Mb)": {"r²SCAN, whole hole": "533.9 (1.27), 541.4 (0.47)", "r²SCAN, half a hole": "535.0 (1.26), 537.5 (0.89)", "LAK, whole hole": "533.9 (1.27), 541.4 (0.45)"}, "edge_eV": {"r²SCAN, whole hole": 531.92, "r²SCAN, half a hole": 531.91, "LAK, whole hole": 531.85}, "mean_energy_eV": {"r²SCAN, whole hole": 538.33, "r²SCAN, half a hole": 538.55, "LAK, whole hole": 538.28}}, {"O": "atom 166", "neighbours_(and_how_many_O_each_metal_has)": "Zn at 1.91 Å (4 O), Zn at 1.92 Å (4 O), In at 2.07 Å (5 O)", "initial-state_shift_in_r²SCAN_eV": -0.33, "cross-section_in_Mb_at_every_0.5_eV_from_528_eV": {"r²SCAN, whole hole": "0.00 0.00 0.00 0.00 0.01 0.03 0.10 0.24 0.41 0.53 0.56 0.58 0.64 0.80 0.92 0.96 1.02 1.10 1.02 0.80 0.64 0.55 0.55 0.57 0.51 0.45 0.46 0.42 0.35 0.29 0.26 0.27 0.29 0.31 0.32 0.34 0.36 0.37 0.38 0.39 0.41"}, "peaks_in_eV_(and_Mb)": {"r²SCAN, whole hole": "536.5 (1.10)", "r²SCAN, half a hole": "536.6 (1.33)", "LAK, whole hole": "536.4 (1.05), 539.4 (0.55)"}, "edge_eV": {"r²SCAN, whole hole": 531.54, "r²SCAN, half a hole": 531.39, "LAK, whole hole": 531.47}, "mean_energy_eV": {"r²SCAN, whole hole": 538.4, "r²SCAN, half a hole": 538.61, "LAK, whole hole": 538.36}}, {"O": "atom 160", "neighbours_(and_how_many_O_each_metal_has)": "Zn at 2.02 Å (4 O), In at 2.10 Å (5 O), In at 2.17 Å (5 O), Zn at 2.39 Å (5 O)", "initial-state_shift_in_r²SCAN_eV": -0.31, "cross-section_in_Mb_at_every_0.5_eV_from_528_eV": {"r²SCAN, whole hole": "0.00 0.00 0.00 0.01 0.03 0.10 0.27 0.53 0.71 0.73 0.73 0.67 0.67 0.77 0.83 0.77 0.70 0.67 0.65 0.64 0.64 0.59 0.51 0.48 0.47 0.44 0.41 0.42 0.41 0.41 0.43 0.41 0.35 0.33 0.34 0.32 0.31 0.34 0.42 0.45 0.45"}, "peaks_in_eV_(and_Mb)": {"r²SCAN, whole hole": "532.8 (0.74), 535.0 (0.83)", "r²SCAN, half a hole": "532.8 (0.85), 535.0 (0.90), 542.8 (0.53)", "LAK, whole hole": "532.8 (0.71), 535.0 (0.82), 542.9 (0.44)"}, "edge_eV": {"r²SCAN, whole hole": 530.95, "r²SCAN, half a hole": 530.77, "LAK, whole hole": 530.88}, "mean_energy_eV": {"r²SCAN, whole hole": 538.25, "r²SCAN, half a hole": 538.3, "LAK, whole hole": 538.21}}, {"O": "atom 114", "neighbours_(and_how_many_O_each_metal_has)": "Ga at 1.87 Å (4 O), Zn at 1.97 Å (4 O), In at 2.13 Å (5 O)", "initial-state_shift_in_r²SCAN_eV": -0.15, "cross-section_in_Mb_at_every_0.5_eV_from_528_eV": {"r²SCAN, whole hole": "0.00 0.00 0.00 0.00 0.00 0.02 0.05 0.14 0.25 0.42 0.62 0.79 0.95 1.02 0.92 0.90 0.90 0.85 0.77 0.74 0.75 0.76 0.78 0.71 0.58 0.47 0.38 0.33 0.29 0.25 0.23 0.25 0.32 0.35 0.34 0.38 0.44 0.42 0.39 0.41 0.41"}, "peaks_in_eV_(and_Mb)": {"r²SCAN, whole hole": "534.4 (1.02), 539.0 (0.78), 546.1 (0.44)", "r²SCAN, half a hole": "536.0 (1.03), 538.9 (1.05), 545.8 (0.49)", "LAK, whole hole": "534.3 (1.00), 536.0 (0.88), 539.0 (0.74), 546.1 (0.44)"}, "edge_eV": {"r²SCAN, whole hole": 532.0, "r²SCAN, half a hole": 531.84, "LAK, whole hole": 531.98}, "mean_energy_eV": {"r²SCAN, whole hole": 538.51, "r²SCAN, half a hole": 538.75, "LAK, whole hole": 538.5}}, {"O": "atom 106", "neighbours_(and_how_many_O_each_metal_has)": "Ga at 1.86 Å (4 O), In at 2.09 Å (5 O), In at 2.13 Å (5 O)", "initial-state_shift_in_r²SCAN_eV": 0.08, "cross-section_in_Mb_at_every_0.5_eV_from_528_eV": {"r²SCAN, whole hole": "0.00 0.00 0.00 0.00 0.00 0.02 0.06 0.16 0.34 0.50 0.66 0.80 0.96 1.07 1.01 0.85 0.68 0.66 0.73 0.77 0.76 0.69 0.56 0.49 0.54 0.54 0.44 0.36 0.29 0.26 0.28 0.31 0.37 0.39 0.39 0.38 0.37 0.38 0.40 0.41 0.44"}, "peaks_in_eV_(and_Mb)": {"r²SCAN, whole hole": "534.5 (1.07), 537.6 (0.77), 540.2 (0.56)", "r²SCAN, half a hole": "535.0 (1.15), 537.3 (0.94), 540.0 (0.78)", "LAK, whole hole": "534.6 (1.08), 537.6 (0.73), 540.3 (0.53)"}, "edge_eV": {"r²SCAN, whole hole": 531.76, "r²SCAN, half a hole": 531.64, "LAK, whole hole": 531.72}, "mean_energy_eV": {"r²SCAN, whole hole": 538.5, "r²SCAN, half a hole": 538.71, "LAK, whole hole": 538.46}}, {"O": "atom 73", "neighbours_(and_how_many_O_each_metal_has)": "Ga at 1.82 Å (4 O), Ga at 1.85 Å (4 O), In at 2.17 Å (5 O)", "initial-state_shift_in_r²SCAN_eV": 0.58, "cross-section_in_Mb_at_every_0.5_eV_from_528_eV": {"r²SCAN, whole hole": "0.00 0.00 0.00 0.00 0.00 0.00 0.00 0.02 0.08 0.21 0.39 0.58 0.78 0.89 0.91 1.03 1.21 1.17 0.99 0.91 0.81 0.77 0.76 0.71 0.66 0.56 0.46 0.40 0.39 0.39 0.35 0.30 0.29 0.32 0.34 0.33 0.31 0.29 0.26 0.26 0.28"}, "peaks_in_eV_(and_Mb)": {"r²SCAN, whole hole": "536.2 (1.23), 544.9 (0.34)", "r²SCAN, half a hole": "537.2 (1.22), 544.6 (0.41)", "LAK, whole hole": "536.1 (1.22), 544.9 (0.34)"}, "edge_eV": {"r²SCAN, whole hole": 532.62, "r²SCAN, half a hole": 532.66, "LAK, whole hole": 532.58}, "mean_energy_eV": {"r²SCAN, whole hole": 538.59, "r²SCAN, half a hole": 539.05, "LAK, whole hole": 538.58}}, {"O": "atom 163", "neighbours_(and_how_many_O_each_metal_has)": "Ga at 1.88 Å (4 O), Zn at 1.94 Å (4 O), In at 2.13 Å (5 O), In at 2.39 Å (6 O)", "initial-state_shift_in_r²SCAN_eV": 0.09, "cross-section_in_Mb_at_every_0.5_eV_from_528_eV": {"r²SCAN, whole hole": "0.00 0.00 0.00 0.00 0.00 0.00 0.02 0.06 0.15 0.30 0.54 0.81 0.99 1.13 1.14 0.90 0.63 0.58 0.70 0.81 0.84 0.79 0.70 0.62 0.56 0.54 0.50 0.44 0.44 0.43 0.40 0.39 0.40 0.42 0.41 0.39 0.38 0.37 0.34 0.34 0.38"}, "peaks_in_eV_(and_Mb)": {"r²SCAN, whole hole": "534.8 (1.16), 537.9 (0.84)", "r²SCAN, half a hole": "534.9 (1.17), 537.9 (1.04)", "LAK, whole hole": "534.6 (1.14), 537.9 (0.80)"}, "edge_eV": {"r²SCAN, whole hole": 532.36, "r²SCAN, half a hole": 532.23, "LAK, whole hole": 532.29}, "mean_energy_eV": {"r²SCAN, whole hole": 538.78, "r²SCAN, half a hole": 539.09, "LAK, whole hole": 538.76}}, {"O": "atom 76", "neighbours_(and_how_many_O_each_metal_has)": "Zn at 1.91 Å (4 O), In at 2.04 Å (5 O), In at 2.11 Å (5 O)", "initial-state_shift_in_r²SCAN_eV": -0.35, "cross-section_in_Mb_at_every_0.5_eV_from_528_eV": {"r²SCAN, whole hole": "0.00 0.00 0.00 0.00 0.01 0.04 0.11 0.27 0.54 0.82 0.93 0.85 0.76 0.70 0.59 0.51 0.51 0.58 0.73 0.84 0.79 0.68 0.60 0.54 0.45 0.41 0.39 0.40 0.46 0.53 0.59 0.55 0.47 0.46 0.46 0.41 0.34 0.28 0.27 0.31 0.31"}, "peaks_in_eV_(and_Mb)": {"r²SCAN, whole hole": "533.0 (0.93), 537.5 (0.84), 543.1 (0.59)", "r²SCAN, half a hole": "533.6 (0.92), 537.4 (0.97), 542.8 (0.70)", "LAK, whole hole": "532.9 (0.93), 537.5 (0.81), 543.1 (0.58)"}, "edge_eV": {"r²SCAN, whole hole": 531.45, "r²SCAN, half a hole": 531.3, "LAK, whole hole": 531.38}, "mean_energy_eV": {"r²SCAN, whole hole": 538.55, "r²SCAN, half a hole": 538.74, "LAK, whole hole": 538.49}}], "mean_spectrum_of_those_atoms": {"cross-section_in_Mb_at_every_0.5_eV_from_528_eV": {"r²SCAN, whole hole": "0.00 0.00 0.00 0.00 0.01 0.03 0.08 0.19 0.35 0.50 0.65 0.77 0.88 0.93 0.90 0.85 0.81 0.79 0.78 0.77 0.73 0.67 0.61 0.57 0.52 0.48 0.44 0.41 0.38 0.37 0.37 0.36 0.36 0.37 0.37 0.36 0.35 0.35 0.35 0.37 0.39", "r²SCAN, half a hole": "0.00 0.00 0.00 0.01 0.02 0.06 0.13 0.23 0.35 0.49 0.61 0.70 0.81 0.91 0.96 0.93 0.90 0.93 0.97 0.97 0.92 0.85 0.80 0.75 0.70 0.64 0.57 0.51 0.48 0.47 0.45 0.43 0.44 0.43 0.42 0.42 0.41 0.40 0.41 0.42 0.42", "LAK, whole hole": "0.00 0.00 0.00 0.00 0.01 0.03 0.10 0.21 0.36 0.51 0.66 0.77 0.87 0.92 0.88 0.82 0.79 0.76 0.74 0.73 0.69 0.63 0.58 0.54 0.50 0.47 0.43 0.39 0.37 0.37 0.37 0.36 0.36 0.37 0.36 0.35 0.34 0.34 0.35 0.37 0.38"}, "peaks_in_eV_(and_Mb)": {"r²SCAN, whole hole": "534.5 (0.93)", "r²SCAN, half a hole": "535.0 (0.96), 537.3 (0.98)", "LAK, whole hole": "534.5 (0.92)"}, "edge_eV": {"r²SCAN, whole hole": 531.69, "r²SCAN, half a hole": 531.58, "LAK, whole hole": 531.63}, "mean_energy_eV": {"r²SCAN, whole hole": 538.49, "r²SCAN, half a hole": 538.73, "LAK, whole hole": 538.46}}, "run_times": ["r²SCAN ground state, with core levels and field gradients, in VASP (168 atoms): 627 s on 16 vCPUs (AMD EPYC).", "r²SCAN single point with a core hole, and its absorption at that density, in VASP, 8 runs (168 atoms): 2,098 to 3,359 s each on 16 vCPUs (AMD EPYC, Intel Xeon).", "r²SCAN single point with half a core hole, and its absorption at that density, in VASP, 8 runs (168 atoms): 1,269 to 3,349 s each on 16 vCPUs (AMD EPYC, Intel Xeon).", "LAK single point with a core hole, and its absorption at that density, in VASP, 8 runs (168 atoms): 2,249 to 7,356 s each on 16 vCPUs (AMD EPYC, Intel Xeon).", "LAK ground state, with core levels and field gradients, in VASP (168 atoms): 633 s on 16 vCPUs (Intel Xeon)."]}